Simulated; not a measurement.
{"material": "amorphous SiO₂/largely crystalline HfO₂ with an oxide layer of 75% Lu and 25% P", "family": "dipole layers between amorphous silica and largely crystalline hafnia", "design": {"dopant": "Lu", "codopant": "P", "share": 25}, "added_cations_1e14_per_cm2": {"Lu": 5.44, "P": 1.81}, "method": "Learned potentials made this structure. NEP89 quenched the two films, and PET-MAD relaxed them, and then, with every mass set to 25 u, melted the middle of the stack at 5000 K, held it at 3200 K for 4.5 ps, cooled it to 1400 K in 9 ps and then to 100 K, and relaxed it. r²SCAN at 500 eV (PAW, Γ point, dipole correction) then relaxed it for up to 12 steps, towards 0.12 eV/Å. Atoms tagged 0 stayed where the potentials put them, and those tagged 2 moved as one body. The undoped stacks' and crystalline oxides' values were calculated beforehand in the DFT code, with the same PAW files. A threshold shift is the vacuum step of a blank, which is the same stack with a layer of HfO₂, less this stack's. In trials with P alone, no chain of bonds joined the silica to the hafnia in 3 of 16 cells. The shift of such a cell is that of two separate faces with the oxide between them, and not of a bonded gate stack.", "check_against_measurements": "This method missed its check: for six elements, differences between mean shifts were 0.32 V off, where 0.25 was allowed and predicting no change gives 0.44. That supports a large change's direction, and not its size. The other quantities are unchecked. No measured shift was compared for Lu. No measured shift was compared for P.", "limits": "There is no silicon channel, gate metal or fixed charge, and the layer was put at the interface by hand. The potentials have no explicit long-range electrostatics. PET-MAD's energies favour large dipoles more than r²SCAN's do, so it probably exaggerates differences between layers. The slab's free faces can set its gap. The melt's height is fixed by an assumed volume for each oxide, which the added thickness mostly repeats.", "note": "This is one small glass. Its step scatters from glass to glass by 0.6 to 1.2 V, depending on the layer, so only the mean of many is a prediction. A state's shares are as the DFT code divides it among the atoms, and another division would give other shares.", "zero_of_the_shifts": "The blank only adds HfO₂ to HfO₂, which should shift nothing, yet its vacuum step lies 0.26 ± 0.05 V from that of the stack with no layer, for an unknown cause. So the zero of these shifts is unsure by about that much, and those from the blank were mostly more negative than the measured ones.", "threshold_shift_of_all_cells_V": {"mean": -0.301, "standard_error": 0.088, "cells": 125, "mean_from_the_stack_with_no_layer": -0.046}, "r2SCAN": {"vacuum_step_hafnia_less_silica_eV": -1.587, "slab_gap_eV": 3.991, "highest_filled_state_shares": {"O": 0.9, "Si": 0.01, "Hf": 0.03, "P": 0.0, "Lu": 0.06}, "lowest_empty_state_shares": {"O": 0.45, "Si": 0.0, "Hf": 0.54, "P": 0.0, "Lu": 0.01}, "threshold_shift_V": 1.133, "largest_force_left_eV_per_angstrom": 0.088, "dopants": {"Lu": {"effective_coordination_number": 5.23, "oxygen_bond_angstrom": 2.203, "share_of_its_oxygens_on_Si": 0.29, "share_of_its_oxygens_on_Hf": 0.54}, "P": {"effective_coordination_number": 3.95, "oxygen_bond_angstrom": 1.534, "share_of_its_oxygens_on_Si": 0.25, "share_of_its_oxygens_on_Hf": 0.25}}, "Si_O_Si_bridges": 44, "oxygens_on_one_Si": 8, "O_O_bonds": 0}, "structure_from_the_learned_potentials": {"cell_angstrom": [10.5, 10.5, 30.0], "elements": "O O Si Si Si O O O Si O O Si O O Si O Si O Si Si O O O O O Si O Si O O O O Si O Si Si O O Si O O O O Si O O O O O O Si O O Si O O O O O O Si O Si O Si Si O O O Si Si O O O O O O O Hf O O Hf O Hf O Hf Hf O Hf O Hf Hf O O Hf O O O Hf O O O O O O Hf O O Hf O O Hf O O Hf O Hf O Hf O Hf Hf Hf O Hf O Hf O O O Hf O O O O O O O O O Hf O O Hf P Lu Lu Lu O O O O O P O O O O Lu Lu O Lu O O O O", "tags": "1110001110011001101110100001111000000010001001111010111100111110101110002211112111212211122112112221222112211121111121111221221112121211221111121111111111111111111111", "positions_angstrom": [[4.682, 0.265, 11.062], [10.316, 0.634, 10.322], [0.428, 6.108, 11.078], [5.177, 0.056, 7.085], [10.236, 8.836, 7.471], [8.065, 0.122, 8.784], [1.785, 4.319, 14.712], [1.164, 9.748, 15.442], [7.712, 1.815, 11.939], [1.141, 4.42, 7.865], [4.697, 5.555, 5.905], [0.851, 4.536, 13.422], [8.784, 2.804, 11.279], [2.021, 5.082, 5.5], [1.091, 3.98, 6.298], [1.331, 5.706, 12.386], [3.605, 0.932, 12.066], [6.965, 6.523, 7.048], [9.14, 10.069, 9.872], [4.756, 4.142, 9.555], [1.344, 6.425, 9.773], [5.476, 10.496, 8.648], [8.081, 6.855, 9.439], [4.266, 1.364, 6.686], [8.49, 2.088, 7.056], [3.159, 6.142, 6.03], [2.283, 10.496, 5.715], [5.533, 1.011, 9.927], [10.064, 4.818, 10.677], [0.828, 2.761, 9.936], [4.602, 7.055, 12.357], [9.384, 10.019, 6.675], [2.674, 8.983, 6.228], [4.204, 9.258, 6.806], [2.622, 1.268, 6.698], [8.585, 3.684, 6.712], [8.774, 4.814, 7.892], [2.877, 6.382, 7.618], [1.328, 1.221, 9.799], [6.706, 0.15, 6.479], [2.934, 7.616, 5.347], [1.292, 8.655, 7.06], [8.859, 9.119, 17.309], [8.154, 0.487, 7.206], [1.854, 2.555, 6.12], [8.283, 9.091, 10.872], [3.186, 4.535, 9.453], [7.326, 10.097, 14.841], [5.441, 4.954, 10.768], [9.471, 7.399, 7.278], [5.222, 3.137, 13.373], [7.084, 4.106, 6.121], [7.159, 6.694, 11.893], [10.3, 3.287, 11.086], [6.966, 1.199, 10.659], [3.68, 0.022, 13.412], [10.009, 3.853, 5.866], [5.543, 4.683, 8.268], [2.976, 8.686, 17.367], [9.814, 7.203, 11.455], [8.278, 7.435, 10.939], [5.506, 4.746, 13.266], [8.732, 0.205, 14.288], [2.164, 1.002, 8.258], [5.664, 5.907, 12.069], [2.068, 5.464, 8.681], [0.554, 3.207, 12.55], [4.964, 2.517, 9.605], [6.62, 2.415, 12.95], [8.352, 6.4, 7.911], [6.032, 5.204, 6.795], [10.206, 9.215, 9.052], [9.367, 3.35, 23.009], [1.861, 10.21, 22.39], [9.578, 1.641, 21.02], [6.104, 5.723, 19.474], [6.224, 0.308, 17.604], [6.492, 9.092, 20.148], [3.304, 8.61, 22.838], [0.918, 6.931, 18.967], [6.549, 7.566, 17.091], [9.808, 6.988, 20.108], [9.945, 8.694, 24.653], [5.952, 3.767, 21.854], [1.892, 1.615, 24.315], [3.072, 1.574, 22.652], [4.525, 7.382, 16.683], [4.932, 5.737, 21.849], [8.412, 2.798, 19.622], [4.121, 3.392, 22.805], [8.678, 1.431, 22.804], [0.443, 0.164, 20.74], [1.536, 10.017, 19.101], [6.802, 4.766, 23.549], [5.902, 0.004, 21.702], [8.569, 6.498, 18.788], [9.758, 7.044, 22.768], [7.204, 7.757, 24.58], [5.929, 6.63, 23.628], [1.78, 1.778, 20.876], [9.872, 10.185, 22.514], [1.496, 3.566, 22.515], [1.972, 8.662, 24.469], [7.817, 4.088, 21.117], [3.145, 6.823, 15.341], [0.618, 6.936, 24.228], [1.715, 6.826, 22.53], [4.365, 0.75, 20.571], [5.494, 7.336, 20.514], [2.743, 4.76, 20.422], [1.884, 5.041, 24.538], [4.189, 4.727, 18.819], [2.574, 4.755, 17.518], [8.073, 5.914, 15.64], [5.21, 1.518, 18.947], [6.624, 1.964, 22.441], [8.711, 5.254, 22.77], [7.692, 3.644, 17.981], [1.043, 3.74, 20.501], [9.034, 1.114, 18.444], [2.434, 8.129, 19.174], [3.015, 5.186, 22.829], [0.503, 3.398, 24.209], [4.108, 6.982, 18.848], [8.374, 8.553, 23.175], [9.887, 1.433, 24.497], [1.892, 0.062, 17.09], [10.184, 5.206, 21.107], [5.175, 5.381, 17.046], [7.371, 10.347, 23.173], [7.114, 5.604, 17.717], [9.908, 5.224, 24.55], [6.988, 1.171, 20.013], [5.388, 8.402, 22.391], [7.43, 6.954, 22.007], [9.618, 9.046, 20.222], [3.933, 6.777, 23.89], [4.299, 0.034, 23.076], [0.033, 7.508, 15.493], [3.478, 8.281, 20.87], [7.836, 10.029, 18.64], [5.281, 3.316, 20.035], [4.274, 2.909, 17.89], [0.679, 10.283, 24.103], [0.474, 8.674, 14.591], [8.09, 8.17, 15.731], [1.431, 5.908, 16.24], [3.545, 8.237, 13.664], [9.571, 9.221, 14.106], [10.09, 4.684, 16.417], [4.03, 2.502, 12.402], [8.376, 3.444, 15.174], [1.37, 8.32, 13.446], [9.048, 4.772, 15.264], [3.635, 0.769, 16.668], [4.827, 2.583, 14.855], [1.284, 1.932, 16.866], [4.916, 8.76, 15.249], [5.306, 0.343, 15.363], [3.066, 3.005, 16.166], [9.539, 1.062, 15.312], [9.672, 2.456, 16.832], [2.273, 0.899, 11.083], [9.866, 5.145, 13.977], [10.275, 3.348, 19.03], [8.564, 0.737, 12.782]]}, "structure_after_r2SCAN": {"cell_angstrom": [10.5, 10.5, 30.0], "elements": "O O Si Si Si O O O Si O O Si O O Si O Si O Si Si O O O O O Si O Si O O O O Si O Si Si O O Si O O O O Si O O O O O O Si O O Si O O O O O O Si O Si O Si Si O O O Si Si O O O O O O O Hf O O Hf O Hf O Hf Hf O Hf O Hf Hf O O Hf O O O Hf O O O O O O Hf O O Hf O O Hf O O Hf O Hf O Hf O Hf Hf Hf O Hf O Hf O O O Hf O O O O O O O O O Hf O O Hf P Lu Lu Lu O O O O O P O O O O Lu Lu O Lu O O O O", "tags": "1110001110011001101110100001111000000010001001111010111100111110101110002211112111212211122112112221222112211121111121111221221112121211221111121111111111111111111111", "positions_angstrom": [[4.679, 0.362, 11.071], [10.318, 0.66, 10.299], [0.441, 6.233, 10.981], [5.177, 0.056, 7.085], [10.236, 8.836, 7.471], [8.065, 0.122, 8.784], [1.725, 4.508, 14.609], [1.143, 10.01, 15.198], [7.671, 2.007, 11.794], [1.141, 4.42, 7.865], [4.697, 5.555, 5.905], [0.822, 4.703, 13.298], [8.732, 2.999, 11.124], [2.021, 5.082, 5.5], [1.091, 3.98, 6.298], [1.371, 5.837, 12.269], [3.584, 1.089, 12.018], [6.965, 6.523, 7.048], [9.15, 10.088, 9.864], [4.735, 4.17, 9.548], [1.36, 6.534, 9.684], [5.476, 10.496, 8.648], [8.065, 6.887, 9.423], [4.266, 1.364, 6.686], [8.49, 2.088, 7.056], [3.159, 6.142, 6.03], [2.283, 10.496, 5.715], [5.493, 1.067, 9.88], [10.105, 4.939, 10.546], [0.787, 2.803, 9.866], [4.597, 7.178, 12.196], [9.384, 10.019, 6.675], [2.674, 8.983, 6.228], [4.204, 9.258, 6.806], [2.622, 1.268, 6.698], [8.585, 3.684, 6.712], [8.774, 4.814, 7.892], [2.877, 6.382, 7.618], [1.307, 1.269, 9.769], [6.706, 0.15, 6.479], [2.934, 7.616, 5.347], [1.292, 8.655, 7.06], [8.816, 9.366, 17.12], [8.154, 0.487, 7.206], [1.854, 2.555, 6.12], [8.256, 9.144, 10.864], [3.167, 4.575, 9.496], [7.287, 10.31, 14.653], [5.456, 4.968, 10.752], [9.471, 7.399, 7.278], [5.194, 3.298, 13.278], [7.084, 4.106, 6.121], [7.159, 6.749, 11.866], [10.274, 3.41, 10.98], [6.935, 1.351, 10.54], [3.641, 0.218, 13.384], [10.009, 3.853, 5.866], [5.543, 4.683, 8.268], [2.856, 8.868, 17.121], [9.808, 7.285, 11.406], [8.265, 7.493, 10.906], [5.462, 4.907, 13.238], [8.697, 0.413, 14.11], [2.164, 1.002, 8.258], [5.652, 6.004, 11.997], [2.068, 5.464, 8.681], [0.498, 3.357, 12.462], [4.864, 2.54, 9.546], [6.585, 2.589, 12.824], [8.352, 6.4, 7.911], [6.032, 5.204, 6.795], [10.206, 9.215, 9.052], [9.326, 3.654, 22.776], [1.82, 10.514, 22.157], [9.525, 1.932, 20.794], [6.057, 5.997, 19.268], [6.181, 0.546, 17.393], [6.459, 9.37, 19.929], [3.263, 8.915, 22.605], [0.866, 7.172, 18.743], [6.502, 7.802, 16.897], [9.761, 7.271, 19.88], [9.904, 8.998, 24.42], [5.916, 4.07, 21.635], [1.851, 1.919, 24.082], [3.032, 1.878, 22.419], [4.474, 7.598, 16.482], [4.902, 6.043, 21.625], [8.347, 3.082, 19.402], [4.08, 3.696, 22.571], [8.637, 1.735, 22.571], [0.401, 0.467, 20.512], [1.494, 10.267, 18.89], [6.761, 5.07, 23.316], [5.861, 0.304, 21.481], [8.527, 6.746, 18.577], [9.717, 7.348, 22.534], [7.163, 8.061, 24.347], [5.888, 6.934, 23.395], [1.718, 2.088, 20.641], [9.831, 10.489, 22.28], [1.455, 3.87, 22.282], [1.932, 8.966, 24.235], [7.779, 4.389, 20.887], [3.104, 6.998, 15.14], [0.577, 7.241, 23.995], [1.674, 7.13, 22.297], [4.307, 1.046, 20.361], [5.44, 7.628, 20.284], [2.715, 5.072, 20.244], [1.843, 5.345, 24.305], [4.15, 4.99, 18.636], [2.501, 4.995, 17.391], [8.014, 6.152, 15.414], [5.154, 1.78, 18.719], [6.585, 2.269, 22.212], [8.67, 5.558, 22.536], [7.624, 3.89, 17.755], [0.998, 4.06, 20.268], [8.997, 1.382, 18.241], [2.371, 8.376, 18.958], [2.974, 5.491, 22.596], [0.463, 3.703, 23.976], [4.064, 7.264, 18.638], [8.333, 8.857, 22.942], [9.846, 1.738, 24.264], [1.837, 0.282, 16.887], [10.15, 5.507, 20.898], [5.119, 5.621, 16.854], [7.33, 10.651, 22.94], [7.061, 5.861, 17.514], [9.867, 5.528, 24.316], [6.929, 1.442, 19.789], [5.347, 8.706, 22.158], [7.39, 7.261, 21.786], [9.581, 9.318, 20.025], [3.892, 7.081, 23.657], [4.258, 0.338, 22.843], [0.006, 7.771, 15.321], [3.424, 8.568, 20.646], [7.794, 10.3, 18.433], [5.245, 3.584, 19.829], [4.244, 3.191, 17.698], [0.638, 10.588, 23.87], [0.446, 8.914, 14.388], [8.051, 8.405, 15.541], [1.374, 6.164, 16.105], [3.516, 8.394, 13.476], [9.539, 9.442, 13.904], [10.022, 4.96, 16.245], [3.997, 2.67, 12.31], [8.366, 3.683, 14.957], [1.326, 8.524, 13.241], [9.008, 5.021, 15.066], [3.604, 0.98, 16.586], [4.795, 2.741, 14.751], [1.231, 2.15, 16.669], [4.888, 8.939, 15.051], [5.256, 0.528, 15.217], [3.003, 3.226, 16.013], [9.487, 1.269, 15.147], [9.638, 2.708, 16.628], [2.259, 1.004, 11.056], [9.854, 5.384, 13.798], [10.212, 3.639, 18.822], [8.553, 0.936, 12.605]]}, "run_times": ["melt and quench of 2 cells with the learned potential PET-MAD, 64 runs (166 atoms): 4,031 to 7,036 s each on 4 vCPUs (AMD EPYC).", "r²SCAN relaxation, 126 runs (166 atoms): 109 to 1,159 s each on 16 vCPUs (AMD EPYC, Intel Xeon).", "HSE06 single point, 4 runs (166 atoms): 487 to 1,197 s each on 16 vCPUs (AMD EPYC, Intel Xeon)."]}